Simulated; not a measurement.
{"material": "amorphous Si₇₃Ba₁₇Ge₁₀ oxide", "nominal_atomic_percent": {"Ba": 6.01, "Ge": 3.53, "O": 64.66, "Si": 25.8}, "how_its_cells_were_made": "The learned potential PET-MAD-S 1.6 cooled 6 melts of about 100 atoms (starting temperature 3700 to 4300 K) at 82 to 94 K/ps, with its pressure corrected to DFT's, to 45% of their starting temperature, and then to 300 K in a few ps. VASP, in r²SCAN+rVV10 without spin, then relaxed each glass's atoms and volume at 0 K. Springs kept the hot anions from pairing. So fast a quench leaves more disorder than a real glass has, and the composition may really crystallise or unmix.", "cell": "Number 2 of 6. One cell's values scatter about the glass's.", "atoms_in_the_cell": {"Ba": 6, "Ge": 3, "O": 64, "Si": 26}, "structure": {"method": "A learned potential's quench, last relaxed in r²SCAN+rVV10 by our DFT code.", "cubic_cell_side_angstrom": 11.412, "positions_angstrom": {"Ba": [[4.6, 7.93, 6.19], [1.1, 8.6, 8.63], [0.08, 10.83, 1.11], [4.95, 6.19, 2.46], [7.71, 8.8, 0.04], [4.51, 1.61, 8.06]], "Ge": [[3.73, 1.2, 0.03], [11.36, 3.15, 7.93], [0.12, 6.34, 1.11]], "O": [[6.74, 3.02, 2.74], [5.37, 9.48, 0.72], [6.8, 1.44, 8.77], [6.88, 5.07, 9.46], [8.32, 5.07, 0.22], [3.16, 6.42, 0.36], [7.65, 6.63, 2.42], [11.05, 6.63, 4.76], [6.74, 0.5, 2.06], [2.97, 9.05, 10.98], [8.77, 7.84, 4.67], [2.79, 2.0, 10.2], [8.98, 10.71, 1.24], [9.9, 6.76, 1.42], [4.86, 2.14, 0.96], [2.94, 9.77, 4.37], [2.43, 4.99, 9.67], [0.81, 2.08, 0.23], [11.24, 4.85, 7.5], [9.34, 0.7, 9.28], [3.49, 0.54, 5.62], [9.44, 5.69, 9.29], [10.91, 10.73, 7.68], [4.74, 4.59, 10.94], [6.79, 6.9, 6.92], [6.14, 4.28, 6.6], [8.62, 3.18, 9.77], [1.05, 6.1, 2.53], [3.13, 11.24, 1.0], [10.42, 9.74, 10.09], [7.74, 1.23, 11.25], [2.36, 2.28, 3.91], [7.42, 5.58, 4.72], [10.75, 9.18, 5.66], [1.0, 11.17, 5.54], [10.06, 7.17, 7.09], [9.01, 1.82, 2.1], [11.25, 3.02, 9.68], [0.68, 9.22, 2.94], [8.65, 4.92, 6.91], [8.72, 2.61, 4.6], [9.89, 0.35, 5.4], [6.11, 7.86, 4.02], [2.97, 8.28, 2.11], [11.34, 2.52, 4.85], [4.6, 6.33, 9.03], [1.42, 4.68, 4.62], [1.43, 2.19, 8.11], [2.8, 9.86, 7.06], [2.51, 3.97, 0.81], [4.35, 5.52, 4.98], [4.35, 2.87, 5.55], [0.55, 0.35, 9.82], [0.91, 7.67, 0.27], [3.7, 4.41, 7.42], [2.46, 6.79, 7.62], [4.75, 1.36, 3.46], [4.47, 11.33, 10.38], [2.13, 7.38, 4.43], [6.07, 6.85, 11.29], [0.11, 4.79, 0.32], [10.04, 2.39, 7.03], [9.05, 4.4, 2.64], [0.51, 3.34, 2.48]], "Si": [[8.06, 1.64, 9.69], [9.83, 5.65, 7.7], [5.77, 1.76, 2.28], [10.95, 10.73, 6.06], [8.17, 0.65, 1.28], [8.34, 4.72, 10.04], [0.94, 3.51, 0.94], [8.37, 2.98, 3.05], [4.62, 4.4, 6.04], [3.18, 4.92, 11.1], [9.95, 1.99, 5.47], [1.06, 6.19, 4.16], [2.52, 7.88, 0.6], [3.72, 1.77, 4.59], [7.47, 7.07, 4.06], [10.55, 11.08, 9.25], [10.12, 7.71, 5.53], [2.52, 10.63, 5.71], [7.21, 5.49, 6.37], [1.09, 1.93, 9.88], [1.06, 3.23, 3.99], [2.08, 8.74, 3.45], [8.71, 5.64, 1.67], [5.64, 5.81, 10.19], [4.12, 10.16, 0.11], [3.24, 5.66, 8.38]]}}, "density": {"method": "The volume that VASP's r²SCAN+rVV10 gave after the learned potential's quench.", "known_error": "It was 4% from the measured density (root mean square) in 45 oxide glasses and dense films.", "g_per_cm3": 3.12}, "thermal_conductivity": {"method": "Calculated by the harmonic theory of Allen and Feldman, in r²SCAN+rVV10 without spin, by our plane-wave PAW DFT code. That relaxed the cell's atoms again at its volume, to 0.003 eV/Å, and found its force constants by perturbation theory, at 500 eV and Γ. They were interpolated to 4×4×4 wavevectors, with the long-ranged forces of the Born charges. A mode's diffusivity sums its couplings to the others by the heat flux, and we gave that sum's delta function a Gaussian's standard deviation of 1.4 meV, which is four spacings of the lower half of the modes. The modes have Bose–Einstein statistics, and the structure is frozen at every temperature. Anharmonicity, the long free paths of sound waves, any electrons' heat and a film's interfaces are left out.", "known_error": "It usually reads low, and it failed its check on films. For about 55 bulk oxide glasses at room temperature, it gave a median 0.8 of the measured value, and 0.65 to 1.1 for eight in ten. About a quarter of those were measured as diffusivities, which we multiplied by our own heat capacities. For 19 oxide and nitride films the median was 0.8 too, but that range was 0.5 to 1.6, and it predicted the changes between one laboratory's films no better than assuming none. In–Zn and In–Ga–Zn oxides read 0.45 to 0.75, and no oxide of Hf or Zr could be checked. Other temperatures are nearly unchecked, and the cold values can be much lower still, as Si₃N₄'s was at 100 K.", "at_300_k_w_per_m_k": 0.666, "along_x_y_and_z_at_300_k_w_per_m_k": [0.607, 0.691, 0.7], "by_temperature_w_per_m_k": {"100 K": 0.337, "150 K": 0.462, "200 K": 0.551, "250 K": 0.616, "300 K": 0.666, "400 K": 0.735, "500 K": 0.779, "600 K": 0.808}}, "dielectric_response": {"method": "Perturbation theory in r²SCAN+rVV10 by our DFT code, on a shifted 2×2×2 mesh, with the ions' part from the harmonic modes at Γ. One soft mode can dominate that part in a cell.", "known_error": "These weren't themselves checked against measurements. In 356 oxide cells both constants were a median 2% above those of a method in VASP, whose static constant erred by about 25% against measured oxides. That one was 1.6 to 1.8 times too high for five of nine films with much La or Zr, and only 0.4 to 0.6 of the four highest measured constants, those of Nb₂O₅, SrTa₂O₆, LaLuO₃ and a bismuth borate.", "electronic_dielectric_constant": 2.45, "static_dielectric_constant": 6.99, "mean_born_charges_e": {"Ba": 2.61, "Ge": 3.03, "O": -1.68, "Si": 3.19}}, "run_times": ["r²SCAN+rVV10 relaxation, perturbation theory with a field and Allen–Feldman sums in our DFT code (99 atoms): 434 s on 16 vCPUs (AMD EPYC)."]}